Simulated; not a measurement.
{"formula": "MoFe2", "space_group": "P6_3/mmc", "property": "phonon-limited electrical resistivity", "method": {"name": "An attempt at harmonic phonons and their coupling to each spin's electrons by linear response in PBEsol, without spin–orbit coupling, and then at the Boltzmann equation with the spins held as they came out, whose result our own script scales to the converged plasma energies", "program": "dft", "known_error": "It leaves out magnons and disorder of the spins, and in our tests it gave 0.24 to 0.79 times the measured resistivities of seven magnets that are ordered at 300 K, and Fe's current a polarisation of 21%, against 77% measured in a film (arXiv:2412.20531). Those runs had passed the checks that this one failed."}, "notes": ["Magnons and disorder of the spins are left out. They add to the resistivity and mix the two spins' currents, the more so the nearer the ordering temperature is, which isn't calculated here.", "These numbers are for spins that are held in order, which can itself make directions differ. If the real crystal orders only below 300 K, or not at all, then at 300 K its current isn't polarised, and any disordered moments may scatter more than the phonons do.", "It's in PBEsol since we don't run r²SCAN's linear response on magnets.", "The remaining notes are on the crystal's structure and ground state.", "r²SCAN puts the magnetic metals Cr, Fe and Co too low in energy beside many of their compounds, so one that has been made can seem unstable, most of all where that element is among its competing phases.", "r²SCAN can give a metal moments that are too large, or that the real one lacks, and can choose the wrong order."], "caution": "Some of these results are doubtful; see the notes after them.", "structure": {"cell": {"a": 4.804, "c": 7.828}, "sites": [["Mo", "4f", "1/3", "2/3", 0.0607], ["Fe", "2a", 0, 0, 0], ["Fe", "6h", 0.8304, 0.6608, 0.25]], "relaxed_in": "r²SCAN", "starting_structure": "a calculated one from the Materials Project"}, "values": {"resistivity_300K_microohm_cm": null}, "ground_state": {"method": "r²SCAN", "program": "dft", "energy_above_hull_meV_per_atom": 141, "magnetic_order": "ferromagnetic"}, "notes_on_the_results": {"notes": ["No value is given. PBEsol loses or turns 78% of its moments, so the response would be of another state than the ground state's. Either state may be the real one.", "The run's numbers follow all the same. They may be far off.", "The DFT code relaxed the crystal again in PBEsol, starting from the ground state's magnetic order, where its volume is 10.0% smaller. The moments within its atoms' spheres are 68% below the ground state's, and its net moment is 1.18 μB per formula unit, against the ground state's 5.36. Linear response gave its harmonic phonons and their coupling to each spin's electrons, on a mesh that stands for a supercell 14 Å wide.", "With the spins held as they came out, the Boltzmann equation gives a perfect crystal 63.9 μΩ cm from phonons at 300 K, as the inverse of its mean conductivity. It is 64.4 in the plane of a and b, and 62.9 along c. The mean free path, weighted by the current, is 3.23 nm.", "Carriers, in PBEsol: those of the majority spin have a plasma energy of 2.08 eV and 0.74 states per eV per atom, with λ = 0.69 and λ_tr = 0.74. Those of the minority have a plasma energy of 2.15 eV and 0.30 states per eV per atom, with λ = 0.43 and λ_tr = 0.40. λ_tr counts each collision by how much it turns the current.", "By Ziman's formula, each spin's conductivity goes as its plasma energy squared over λ_tr. If only phonons scatter, and no collision flips a spin, the current's spin polarisation is then −33%.", "By Drude's formula, the resistivity is scaled from the plasma energies on the Fermi surface's mesh to the converged ones. On half as many points along each axis of that mesh, it differs by up to 4%. For any spin that carries much of the current, the full mesh's density of states is within 3% of the converged one. The phonons' own mesh wasn't refined. At q = (0.5, 0, 0) and q = (0.5, 0, 0.5) in the reciprocal axes of the cell that is given, where a distortion would double the primitive cell, the phonons are merely interpolated, so an instability there could be missed."]}, "run_times": {"this_property": ["PBEsol single point, 2 runs (12 atoms, spin-polarised): 7 s (75 k-points) and 16 s (847 k-points) on 4 vCPUs.", "PBEsol relaxation (12 atoms, 320 k-points, spin-polarised, 8 steps): 2.2 min on 4 vCPUs (Intel Xeon 6975P-C).", "PBEsol DFPT electron–phonon coupling with its ground state and Boltzmann resistivity (12 atoms, 144 k-points, 18-point q-mesh, 3,888-point fine k- and q-mesh, spin-polarised): 75 min on 60 vCPUs (Intel Xeon).", "Together these used 75 vCPU-hours."]}}